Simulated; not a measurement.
{"formula": "Ce3In", "space_group": "Pm-3m", "property": "dilute substitutional solute", "of": {"solute": "Mn"}, "method": {"name": "r²SCAN supercell, relaxed in a fixed cell and corrected for its strain", "program": "dft", "known_error": "In pure non-magnetic metals, plain r²SCAN missed 22 measured heats of solution by 0.13 eV on average and up to 0.5, 32 changes of volume by 0.6 Å³ and up to 3.8, with transition metals' the worst, and 18 bindings with a vacancy by 0.07 eV and up to 0.2, and all three heats at saturation were 0.3 to 0.7 eV too high; no compound was checked; no magnet was checked in this functional."}, "notes": ["One atom of Mn took the place of one of In or Ce in a ferromagnetic supercell of 48 atoms that repeats every 12.0 Å, and the atoms were relaxed in the fixed cell. Each of two unlike sites was calculated.", "The remaining notes are on the crystal's structure and ground state.", "r²SCAN leaves the 4f electron of trivalent Ce at the Fermi level, which can make an insulator a metal. A partly filled 4f shell has several states in r²SCAN, and a calculation can end in one that is up to 0.1 eV per atom above the lowest.", "r²SCAN can give a metal moments that are too large, or that the real one lacks, and can choose the wrong order."], "caution": "Some of these results are doubtful; see the notes after them.", "values": {"replaces": "In", "heat_of_solution_from_its_element_eV": 0.45, "chemical_potential_of_the_replaced_atom_for_that_heat_from_its_element_eV": -1.36, "heat_of_solution_at_saturation_eV": 0.45, "change_of_volume_Å3_per_solute_atom": -6.4, "solute_moment_μB": -4.5}, "structure": {"cell": {"a": 4.897}, "sites": [["Ce", "3c", 0, 0.5, 0.5], ["In", "1a", 0, 0, 0]], "relaxed_in": "r²SCAN", "starting_structure": "a calculated one from the Materials Project"}, "ground_state": {"method": "r²SCAN", "program": "dft", "energy_above_hull_meV_per_atom": 0, "magnetic_order": "ferromagnetic"}, "notes_on_the_results": {"notes": ["Its heat of solution on In is 0.45 eV, counted from antiferromagnetic δ-Mn (space group Im-3m, lower in r²SCAN than its usual form). That is for the growth of the host that favours the solute most, with a chemical potential, counted from the element at 0 K, of −1.36 eV for In, in equilibrium with elemental Ce. The heat would be 0.68 eV on Ce, in the growth that favours each. So those differences needn't be site preferences. The Mn prefers the site of In to that of Ce by 0.37 eV where the host is grown poorest in In, and the site of Ce to that of In by 0.22 eV where it is poorest in Ce. None of the compounds of Mn that were calculated would form first in that growth, so the heat at saturation is the same. The higher the heat at saturation, the less dissolves.", "With the Mn on In, relaxing moves the nearest atoms: 12 Ce by 0.03 Å inwards. The Mn stays on the site, and as nearest neighbours has 12 Ce at 3.43 Å. By the cell's stress and the host's bulk modulus, each atom of Mn would shrink the crystal by 6.4 Å³, or 22% of a mean atom's volume. The Mn has a moment of 4.54 μB, against the host's. It changes the crystal's net moment by −4.74 μB.", "On Ce the Mn would change the volume by −18.7 Å³, has a moment of 4.29 μB against the host's, and has 8 Ce at 3.29 Å and 4 In at 3.47 Å.", "No site between the atoms was calculated. Each cell was relaxed again after the Mn had been pushed 0.3 Å off its place, so that no symmetry could hold it. That lowered the cell's energy by 0.02 eV for the lone Mn on In, and the results above are for that form. A lower form may still have been missed. Zero-point motion and the entropy of vibrations are left out."]}, "run_times": {"this_property": ["Choice of a supercell: 2 s on 16 vCPUs (Intel Xeon).", "r²SCAN single point, 3 runs (4 atoms, 1,500 k-points, spin-polarised): 1.8 to 2.9 min each on 4 vCPUs, summing to 6.6 min.", "r²SCAN single point, 8 runs (48 atoms, spin-polarised): from 1.9 min (18 k-points) to 15 min (5×5×5 k-mesh) on 16 vCPUs, summing to 55 min.", "r²SCAN single point (48 atoms, 5×5×5 k-mesh, spin-polarised): 31 min on 32 vCPUs (Intel Xeon).", "r²SCAN relaxation in a fixed cell, 7 runs (48 atoms, 18 k-points, spin-polarised): from 3.1 min (4 steps) to 11 min (6 steps) on 16 vCPUs, summing to 42 min.", "Together these used 43 vCPU-hours.", "Its runs, timed or not, include those on the perfect crystal, but not any shared ones behind its elements' energies and its competing phases."]}}